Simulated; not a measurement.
{"formula": "ZrAs", "space_group": "P6_3/mmc", "property": "phonon-limited electrical resistivity", "method": {"name": "Harmonic phonons and their coupling to the electrons by linear response in r²SCAN, without spin–orbit coupling, and then the Boltzmann equation, whose result our own script scales to the converged plasma energy", "program": "dft", "known_error": "In our tests it gave 0.35 to 1.6 times the measured resistivities of 37 compounds, and typically 0.85 times."}, "notes": ["The mesh of phonons stands for a supercell 11 Å wide. The electrons' smearing of 0.4 eV, with which the phonons were calculated, can hide a weak charge-density wave. For the sums over the Fermi surface, the phonons and their coupling were interpolated onto a much denser mesh.", "The resistivity that is given without an axis is the inverse of the conductivity's mean over directions, the mean free path is a mean too, and the plasma energy a root mean square.", "In our tests on 20 superconductors, λ in r²SCAN was typically 1.5 times the value inferred from experiment."], "caution": "Some of these results are doubtful; see the notes after them.", "structure": {"cell": {"a": 3.832, "c": 12.89}, "sites": [["Zr", "4f", "1/3", "2/3", 0.6168], ["As", "2a", 0, 0, 0], ["As", "2c", "1/3", "2/3", 0.25]], "relaxed_in": "r²SCAN", "starting_structure": "a measured one from the Crystallography Open Database"}, "values": {"resistivity_300K_microohm_cm": 37, "resistivity_by_axis_300K_microohm_cm": {"a": 32, "c": 53}, "resistivity_rise_300K_percent_per_K": 0.37, "resistivity_77K_microohm_cm": 5.2, "resistivity_of_8nm_wire_along_best_of_three_axes_300K_microohm_cm": 55, "current_weighted_mean_free_path_300K_nm": 7.7, "drude_lifetime_300K_fs": 15, "electronic_thermal_conductivity_by_wiedemann_franz_300K_W_per_m_K": 20, "plasma_energy_eV": 2.9, "plasma_energy_by_axis_eV": {"a": 3.2, "c": 2.3}, "root_mean_square_fermi_speed_1e6_m_per_s": 0.44, "states_of_both_spins_at_fermi_level_per_eV_per_atom": 0.36, "electron_phonon_coupling_lambda": 0.25, "transport_electron_phonon_coupling": 0.3, "phonon_energy_below_which_half_of_the_transport_coupling_lies_meV": 18, "phonon_energy_below_which_half_of_the_resistivity_at_77K_lies_meV": 17}, "measured": ["Measured: resistivity 393 μΩ cm (powder, 300 K, four-lead)."], "ground_state": {"method": "r²SCAN", "program": "dft", "energy_above_hull_meV_per_atom": 0, "magnetic_order": "none"}, "notes_on_the_results": {"notes": ["The density of states is averaged over much less than 0.1 eV, and a mean over that range differs from it.", "In μΩ cm, the resistivity is 1207 times the transport coupling, λ_tr, over the square of the plasma energy in eV, times 0.95 for how fully 300 K excites the phonons, and times 0.94 for the rest: the current favours the states that scatter least, and the bands change within kT of the Fermi level. The rise with temperature and the value at 77 K are by Ziman's formula, which at 77 K lay 10 to 80% above the full Boltzmann equation in our tests.", "The wire is a square one along a, the best of three directions at right angles, whose walls scatter every electron diffusely. Wires in other directions may differ: in our two tests on cubic metals, they gave up to 7% more in NiAl, and about twice as much in ReO₃.", "The mean free path isn't scaled to the converged plasma energy, and its convergence with the mesh for the Fermi surface wasn't checked. With an eighth of the points on the mesh for the Fermi surface, the resistivity comes out 1% lower, and the wire's differs by 1%. The full mesh's density of states is within 3% of the converged one. The phonons' own mesh wasn't refined. The phonons were calculated directly at none of the wavevectors that would double the primitive cell, so an instability there could be missed.", "The remaining notes are on the crystal's structure and ground state.", "Learned potentials relaxed some other structures of this formula and put them higher, and DFT didn't calculate them, so one may still be lower."]}, "run_times": {"this_property": ["r²SCAN single point, 2 runs (8 atoms): 6 s (72 k-points) and 11 s (676 k-points) on 4 vCPUs (Intel Xeon 6975P-C).", "r²SCAN relaxation (8 atoms, 300 k-points, 3 steps): 10 s on 4 vCPUs (Intel Xeon 6975P-C).", "r²SCAN DFPT electron–phonon coupling with its ground state, Boltzmann resistivity and Eliashberg equations (8 atoms, 243 k-points, 9-point q-mesh, 4,608-point fine k- and q-mesh): 14 min on 60 vCPUs (Intel Xeon).", "Together these used 14 vCPU-hours."]}}